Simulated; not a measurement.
{"formula": "Y4AlSbS9", "space_group": "Aea2", "property": "Mössbauer parameters", "of": {"nucleus": "121Sb"}, "method": {"name": "r²SCAN", "program": "dft", "known_error": "In our tests its isomer shifts missed 16 measured ones by 0.5 mm/s on average, and its quadrupole couplings missed 83 measured ones of various elements, three of them Sb's, by 10% in the median."}, "notes": ["The parameters are for atoms at rest. Velocities are for the γ ray of 37.13 keV. The coupling is eQVzz, for the ground level's tabulated quadrupole moment Q of −543 mb (Stone, IAEA, INDC(NDS)-0833, 2021).", "The isomer shift is against InSb, from the density at the nucleus by a straight line that is fitted to the measured shifts of 16 sites. In our tests that line put InSb itself at +0.47 mm/s, and not at zero. How well it ranks similar crystals hasn't been tested.", "Spin–orbit coupling is left out, which can move the gradients at and beside Sb. In our tests it moved some heavy elements' by next to nothing, and Bi's in Bi₂Se₃ by over half.", "The remaining notes are on the crystal's structure and ground state.", "The gap in r²SCAN is typically 20 to 30% too narrow, by our tests."], "structure": {"cell": {"a": 13.504, "b": 13.863, "c": 14.129}, "sites": [["Y", "8b", 0.0995, 0.1719, 0], ["Y", "8b", 0.1043, 0.1095, 0.4526], ["Y", "8b", 0.1858, 0.1653, 0.7188], ["Y", "8b", 0.1887, 0.39, 0.4916], ["Al", "8b", 0.0905, 0.3945, 0.2272], ["Sb", "8b", 0.1138, 0.4202, 0.7635], ["S", "4a", 0, 0, 0.0092], ["S", "4a", 0, 0, 0.638], ["S", "8b", 0.0124, 0.1911, 0.8197], ["S", "8b", 0.0697, 0.2538, 0.5745], ["S", "8b", 0.082, 0.0942, 0.2565], ["S", "8b", 0.0992, 0.4096, 0.9363], ["S", "8b", 0.1877, 0.3011, 0.133], ["S", "8b", 0.1962, 0.4852, 0.315], ["S", "8b", 0.2447, 0.2319, 0.3869], ["S", "8b", 0.2465, 0.0579, 0.0709]], "relaxed_in": "r²SCAN", "starting_structure": "a guess, made by putting other elements into another crystal's structure, and relaxing or resizing it with learned potentials"}, "values": {"sites": {"Sb": {"isomer_shift_mm_per_s": -4.59, "quadrupole_coupling_mm_per_s": 11.3, "Vzz_1e21_V_per_m2": -25.8, "asymmetry": 0.65, "Vzz_axis": "at 41° to its shortest bond (to S)"}}}, "ground_state": {"method": "r²SCAN", "program": "dft", "energy_above_hull_meV_per_atom": 0, "magnetic_order": "none"}, "notes_on_the_results": {"notes": ["By Löwdin's projections, Sb's valence shell holds 1.78 s and 2.42 p electrons, of which the p orbital along the axis of Vzz holds 0.97 electrons, and the two across it 0.72 each on average. These counts move charge from anions to cations, so they compare only between sites with like neighbours, and to about 0.03 electron. In our tests such counts followed large changes of a gradient, but not always those of about 10%. In a few test crystals an s electron was worth about −19 mm/s of shift, and a p electron +1."]}, "run_times": {"this_property": ["r²SCAN single point with electric field gradients (60 atoms, 32 k-points): 38 s on 16 vCPUs (AMD EPYC).", "r²SCAN single point (60 atoms, 32 k-points): 69 s on 16 vCPUs (AMD EPYC).", "Together these used 29 vCPU-minutes."]}}